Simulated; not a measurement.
{"formula": "KErP2S7", "space_group": "P2_1/c", "property": "large polarons", "method": {"name": "r²SCAN, by Fröhlich's model and Feynman's solution of it, from the band masses, the Born charges and the vibrations at Γ", "program": "our DFT code", "known_error": "In our tests on six simple semiconductors and halides, the electrons' coupling lay within 20% of the value that follows from measurements in five (listed by Devreese, arXiv:cond-mat/0004497) and was half of it in CuCl (whose measured phonon we took from memory), and holes, edges of d or f bands and compounds of Pb, Bi or Po weren't tested; none of those tests used our PAW files with 4f in the core."}, "notes": ["With 4f held in the core, the band edges are those of the other electrons, and the real crystal may have a 4f level between them.", "Masses are in electron masses, at the polar phonons' energy from each band edge, and α is the Fröhlich coupling. The model leaves out short-range forces, which can trap a carrier whatever its α.", "Here k is in the reciprocal vectors of the cell that is given.", "The remaining notes are on the crystal's structure and ground state.", "Er is calculated as trivalent, with its 4f electrons held in the core, so their moment and levels are left out. Its PAW file is pslibrary's, regenerated with an added f projector that was set by agreement with VASP.", "The gap in r²SCAN is usually too narrow, but the 4f levels that are left out, above all Pr's and Tb's, can really lie inside a wide gap, and make the real one narrower still."], "structure": {"cell": {"a": 9.577, "b": 12.34, "c": 8.977, "beta": 90.15}, "sites": [["K", "4e", 0.1093, 0.1901, 0.1294], ["Er", "4e", 0.3584, 0.6429, 0.6076], ["P", "4e", 0.2255, 0.6063, 0.976], ["P", "4e", 0.323, 0.0341, 0.8015], ["S", "4e", 0.1306, 0.7118, 0.1139], ["S", "4e", 0.1319, 0.5575, 0.7876], ["S", "4e", 0.1739, 0.5319, 0.4307], ["S", "4e", 0.2572, 0.0487, 0.5762], ["S", "4e", 0.3544, 0.1921, 0.8542], ["S", "4e", 0.4077, 0.6796, 0.9188], ["S", "4e", 0.5, 0.5545, 0.3211]], "relaxed_in": "r²SCAN", "starting_structure": "a calculated one from the Materials Project"}, "values": {"electron_frohlich_coupling": 4.12, "electron_polaron_binding_meV": 105, "electron_polaron_mass_m_e": 7.7, "hole_frohlich_coupling": 4.75, "hole_polaron_binding_meV": 123, "hole_polaron_mass_m_e": null, "mean_longitudinal_polar_phonon_meV": 24}, "ground_state": {"method": "r²SCAN", "program": "our DFT code", "energy_above_hull_meV_per_atom": 0, "magnetic_order_without_4f_moments": "none"}, "notes_on_the_results": {"notes": ["ε∞ is 4.59 and ε₀ is 8.54, and 1/ε∞ − 1/ε₀, as a mean over directions, is 0.101. The longitudinal polar modes that screen most lie between 13 and 75 meV. One mean stands for them only roughly.", "Electrons, at a point near k = (0.05, 0.15, 0.21): the conductivity mass is 2.7, and α uses ⟨√m⟩² = 2.6. Summed over the polar modes, α is 4.12, and with a mean phonon of 24 meV the length √(ħ/2mω) is 7.7 Å. The polaron is bound by 105 meV, and its mass is 7.7.", "Holes, at a point near k = (0, 0.36, 0): the conductivity mass is 3.1, and α uses ⟨√m⟩² = 3.5, over 2 bands. Summed over the polar modes, α is 4.75, and with a mean phonon of 24 meV the length √(ħ/2mω) is 6.7 Å. The polaron is bound by 123 meV, and its mass is 12. With the band's anisotropy, the coupling adds to the polaron's mass, to first order, as α = 5.38 would in a round band. The bands' mixing, which is left out, would make the polaron heavier. By direction and band, the masses run from about 1.2 to 10 or more, so one mass stands for them only roughly. The band is no ellipsoid, and by a rough estimate its warping could change the polaron's mass by over a fifth. So the polaron's mass counts as no value.", "Each band within 0.12 eV of an edge is calculated out to 0.4 Å⁻¹ from it, and interpolated smoothly between the calculated directions. The conductivity mass is from the carriers' mean squared speed in those bands, by Boltzmann's weights. Their kT is set to two fifths of the phonons' energy, so that a parabolic band's current would be carried at that energy.", "For the coupling and the range of masses, a band is taken as a parabola in each direction, which understates α and the polaron's mass where it flattens further out. Where it doesn't reach the phonons' energy, the parabola is fitted where it comes nearest to that, and is rough. In the coupling, a split-off band counts by its Boltzmann factor at 300 K, or is left out if it's over 0.04 eV away and flat in some direction. A polaron's mass is the conductivity mass times the factor that Feynman's whole solution gives for the ellipsoid that best fits its band."]}, "run_times": {"this_property": ["Our DFT code, r²SCAN DFPT Γ-point phonons, permittivity and Born charges with their ground state (44 atoms, 12 k-points, 192-point k-mesh for the field's response in a reduced basis): 32 min on 32 vCPUs (Intel Xeon).", "Our DFT code, r²SCAN single point with band energies, 4 runs (44 atoms, 12 k-points): from 5 s (bands at 1 k-point) to 4.0 min (bands at 393 k-points) on 16 vCPUs, summing to 6.7 min.", "Together these used 19 vCPU-hours."]}}